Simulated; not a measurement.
{"formula": "TlCaLaBr6", "space_group": "P-31c", "property": "Bader charges", "method": {"name": "r²SCAN+rVV10, with Bader's analysis of the density", "program": "our DFT code", "known_error": "In our tests on over 100 crystals, our DFT code's and VASP's mean charges of an element differed by 0.01 e in the median, and by about 0.3 e at most, in perchlorates, where our DFT code's match a calculation with all the electrons."}, "notes": ["A Bader charge is not an oxidation state: in a salt it's usually smaller, and in an alloy it also counts how the atoms share the space.", "Our own script averages the atoms' charges, and gives any maximum of the density on a bond between two like atoms of a non-metal or metalloid to those atoms.", "The values leave out spin–orbit coupling.", "The remaining notes are on the crystal's structure and ground state.", "Without spin–orbit coupling, the gap in r²SCAN+rVV10 of a halide of Tl or Pb is typically about 10% too narrow.", "With spin–orbit coupling a gap in r²SCAN+rVV10 is usually too narrow, so it needn't be nearer the real one than the gap without."], "structure": {"cell": {"a": 7.561, "c": 13.561}, "sites": [["Tl", "2b", 0, 0, 0], ["Ca", "2c", "1/3", "2/3", 0.25], ["La", "2d", "2/3", "1/3", 0.25], ["Br", "12i", 0.006, 0.3712, 0.128]], "relaxed_in": "r²SCAN+rVV10", "starting_structure": "a calculated one from the Alexandria database"}, "values": {"mean_charges_e": {"Tl": 0.73, "Ca": 1.56, "La": 2.02, "Br": -0.72}, "mean_basin_volumes_Å3": {"Tl": 33.4, "Ca": 13.7, "La": 21.8, "Br": 43.1}}, "ground_state": {"method": "r²SCAN+rVV10", "program": "our DFT code", "energy_above_hull_meV_per_atom": 67, "magnetic_order": "none"}, "notes_on_the_results": {"notes": ["The basins leave out 3% of the cell, where the density is under 0.001 electrons per bohr³."]}, "run_times": {"this_property": ["Our DFT code, r²SCAN+rVV10 single point with Bader charges (18 atoms, 75 k-points): 26 s on 16 vCPUs (Intel Xeon)."]}}